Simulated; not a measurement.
{"formula": "NbMnAl2", "space_group": "P4/mmm", "property": "magnetocrystalline anisotropy and orbital moments", "method": {"name": "r²SCAN with spin–orbit coupling, in the projected form, by second variation, summed by tetrahedra", "program": "dft", "known_error": "On 20 ferromagnetic metals in our tests, given their measured structures and orders, it had the measured easy direction for 16 and the anisotropy constant within a factor of two for 10, but another order can reverse its sign. r²SCAN has no unique form for spins that can tilt. On 60 random magnets with small cells, in the DFT code but with smearing, older PAW data and coarser k-meshes, the spin–orbit part in its multicollinear form, which we trust less, differed from the projected form's by a median of 21%, and had the other sign for 6. In the projected form, second variation came within 10% of self-consistent runs for 56 of the 58 of those that had both."}, "notes": ["The anisotropy is for 0 K, and includes the dipolar energy. We haven't tested the orbital moments against measurements.", "The remaining notes are on the crystal's structure and ground state.", "r²SCAN can give a metal moments that are too large, or that the real one lacks, and can choose the wrong order."], "values": {"anisotropy_constant_MJ_per_m3": 0.34, "anisotropy_energy_meV_per_magnetic_atom": 0.13, "easy_axis": "c", "direction_is_clear_of_the_k_point_error": true, "orbital_moments_μB": {"spins along c": {"Mn": 0.021}, "spins along a": {"Mn": 0.013}}}, "structure": {"cell": {"a": 4.018, "c": 3.863}, "sites": [["Nb", "1a", 0, 0, 0], ["Mn", "1c", 0.5, 0.5, 0], ["Al", "2e", 0, 0.5, 0.5]], "relaxed_in": "r²SCAN", "starting_structure": "a calculated one from the Alexandria database"}, "ground_state": {"method": "r²SCAN", "program": "dft", "energy_above_hull_meV_per_atom": 11, "magnetic_order": "antiferromagnetic"}, "notes_on_the_results": {"notes": ["In the calculated order, spins are parallel out to 3.86 Å, and opposed in all of the Mn–Mn pairs at 4.02 Å and in all at 5.57 Å. The real crystal's pattern can be another.", "Spin–orbit coupling is added to the collinear state by second variation. In r²SCAN the spin moments within atomic spheres are Mn ±3.63 μB.", "The easy axis is c. Spins at right angles to it, along a, cost 0.133 meV per magnetic atom more, so K = 0.342 MJ/m³, to within about 0.017 from the k-points and how they are summed.", "In meV per magnetic atom, the energy along a less that along c is made of +0.087 from spin–orbit coupling in second variation with smearing, +0.000 from removing the smearing and +0.047 from the dipolar fields between the atoms (without a sample's shape). Half the change in each element's spin–orbit energy is Nb +0.085, Mn +0.000, Al +0.002. That splits what two elements cause together equally between them, and would add up to the first part if second order were exact.", "Orbital moments are means over a site's atoms, projected on orthogonalised (Löwdin) atomic orbitals, in second variation, and positive where parallel to the atom's spin.", "The dipolar part is summed over the spin density of the run without spin–orbit coupling. It leaves out each atom's field on itself, taking an atom to be all the points that lie nearest to it.", "In its projected form, r²SCAN sees the spin density only along the direction that is being tested, so a tilt of the spins away from that direction has no exchange field.", "The finest k-mesh has 3,456 points. The directions' energies are summed on it by tetrahedra, which have no smearing but converge more slowly with the k-mesh. The density, the spin and orbital moments and the elements' shares have a Gaussian smearing of 0.1 eV. The PAW data and the cutoff, of 528 eV, are the defaults of the DFT code."]}, "run_times": {"this_property": ["r²SCAN single point (8 atoms, 432 k-points, spin-polarised): 59 s on 4 vCPUs (Intel Xeon).", "NumPy and SciPy, dipolar sum over the spin density: 19 s on 4 vCPUs (Intel Xeon).", "r²SCAN single point with force-theorem magnetic anisotropy, continued from the converged state (8 atoms, 432 k-points, 3,456-point k-mesh for the non-self-consistent bands, spin-polarised): 3.2 min on 4 vCPUs (Intel Xeon).", "Together these used 18 vCPU-minutes."]}}